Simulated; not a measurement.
{"formula": "LaMg7", "space_group": "P-6m2", "property": "Bader charges", "method": {"name": "r²SCAN, with Bader's analysis of the density", "program": "our DFT code", "known_error": "In our tests on over 100 crystals, our DFT code's and VASP's mean charges of an element differed by 0.01 e in the median, and by about 0.3 e at most, in perchlorates, where our DFT code's match a calculation with all the electrons."}, "notes": ["Sites are numbered by element in the order of the structure's list, and are given only where an element's atoms differ by 0.05 e or more.", "A Bader charge is not an oxidation state: in a salt it's usually smaller, and in an alloy it also counts how the atoms share the space.", "Our own script averages the atoms' charges, and gives any maximum of the density on a bond between two like atoms of a non-metal or metalloid to those atoms.", "Electrons between the atoms, as in an electride, count as an atom's unless the density has a maximum there."], "values": {"mean_charges_e": {"La": 0.0, "Mg": 0.0}, "charges_of_unlike_sites_e": {"Mg1": 0.59, "Mg2": -0.03, "Mg3": -0.16}, "mean_basin_volumes_Å3": {"La": 36.3, "Mg": 24.0}}, "structure": {"cell": {"a": 6.74, "c": 5.197}, "sites": [["La", "1a", 0, 0, 0], ["Mg", "1d", "1/3", "2/3", 0.5], ["Mg", "3j", 0.5059, 0.4941, 0], ["Mg", "3k", 0.8252, 0.1748, 0.5]], "relaxed_in": "r²SCAN", "starting_structure": "a calculated one from the Alexandria database"}, "ground_state": {"method": "r²SCAN", "program": "our DFT code", "energy_above_hull_meV_per_atom": 130, "magnetic_order": "none"}, "run_times": {"this_property": ["Our DFT code, r²SCAN single point with Bader charges (8 atoms, 640 k-points, spin-polarised): 2.9 min on 4 vCPUs (Intel Xeon)."]}}